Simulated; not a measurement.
{"film": "amorphous In–Ga oxide (In:Ga = 3:1)", "defect": "an added H₂ molecule", "series": "H₂ molecules in amorphous In–Ga oxide (In:Ga = 3:1), from site to site", "method": "Plane-wave PAW DFT in our DFT code, at the one k-point (¼, ¼, ¼) and at the film's own fixed lattice. r²SCAN found the structures, with the middle of a smooth cutoff at 330 eV in the searches and then at 540 eV. HSE06, DD-PBE0 and HISS are single points at those structures, at 510 eV. DD-PBE0 has 1/ε∞ = 0.255 of exact exchange, by the film's calculated ε∞, and HISS is a double range-separated hybrid. An even number of electrons was relaxed without spin, and then tested for a lower magnetic state in r²SCAN, but in the hybrids only at saddles with a narrow gap. \"HSE06, relaxed\" is no single point, but has each structure converged again in HSE06. At each charge DFT relaxed starting structures about the site, and for a full shell that stayed there a learned potential proposed more. The lowest form at the site was taken, which needn't be the lowest in the cell. Where hops were searched, it then settled, step by step, into any lower minimum that it reaches with its electrons kept, either over less than 0.2 eV or, if that minimum is no hop away, by a way no higher than its lowest hop. Values are for the settled form unless they say otherwise. Only intact H₂ was searched, and a split pair may lie lower. Its turning is treated as a harmonic vibration, which is crude in a wide void. A formation energy has the Fermi level at the conduction edge, counts O from ½O₂ and H from ½H₂ at rest, and has Kumagai and Oba's correction for a charge's images. A level (q/q′) is the Fermi level at which those charges tie. Levels are counted from the same method's conduction edge in the perfect cell, with its atoms at rest, so a negative one is in the gap and a positive one in the band. That edge is at Γ, from a 2×2×2 mesh. Electrons that spread over more than a quarter of the atoms are the band's, and give no value. Atoms' shares and charges, lengths and harmonic wavenumbers are r²SCAN's. A free energy adds the ideal gas and three modes for each atom that comes or goes, and no other change in the film's vibrations or edges. To see whether the glass itself had relaxed, each full shell's form was undone, with any missing O put back in the best of up to 25 holes. A form one hop away wasn't, and may include such a gain. It's the end of one of the lowest few hops, and others may end lower. In, Ga and Zn count as bonded to O within 2.65, 2.35 and 2.5 Å, and to H within 2.45, 2.2 and 2.25. A bond to O is broken or made if it passes that by 0.15 Å on both sides. Coordinates are in Å from the O, the vacant site, the H or the middle of two H.", "film's_making": "The film is modelled by 8 cubic, periodic and stoichiometric cells of 180 atoms, with no surface and no hydrogen of their own. A learned potential cooled each from a melt, at 10 K/ps from 1,900 to 700 K, at no pressure. r²SCAN relaxed the cells to zero pressure, though a cube keeps a shear stress of about 1 GPa, and aged them: it put a vacancy (neutral, and +2) or a proton at each O, or a hydride beside each metal atom, relaxed, undid that and relaxed again, and kept any form that was over 0.04 eV lower with no O–O or metal–metal bond. A wider search can still find lower ones. A sputtered or ALD film isn't made so, and its structure may differ.", "known_errors": "At 34 sites r²SCAN's search was repeated with twice the effort and another seed. Of their 60 forms, 49 kept their energy within 0.05 eV. Seven came out lower, by up to 0.4 eV (about 30% of r²SCAN's gap), and four higher, by up to 0.75. Forms in five compositions were relaxed again in cells eight times as large, in r²SCAN at the lower cutoff and with no new search. Some bare vacancies then gave their electrons to the band, and fell by 0.4 to 1.5 eV (30% of r²SCAN's gap or more), so the small cell can hold forms that a film wouldn't. They were all three neutral ones whose filled level lay within 0.3 eV of the conduction edge, three of 13 from there to 0.7, and seven of nine at +1 within 0.6, but none of 13 deeper forms. With electrons kept at the defect, 39 levels moved by 0.05 eV (root mean square; 4% of that gap), and 81 formation energies by 0.06, but 20 others, in which more than five atoms move over 0.5 Å, by 0.18 (15%). At the same structures, 16 r²SCAN levels differed in VASP by 0.04 eV, and 40 formation energies by 0.07 (root mean squares; 3 and 5% of the gap). From each method's conduction edge, 29 levels lay on average 0.57 eV higher in r²SCAN than in the RPA with G₀W₀'s edge, and 0.40 higher in HSE06 (19 and 14% of G₀W₀'s gap). DD-PBE0's and HISS's differed from the RPA's by 2 and 5% of it (root mean squares), though their gaps are 17% wider.", "lab_check": "We found no measured energy of H₂ in such a film, so that is unchecked. In crystalline ZnO, r²SCAN's harmonic H–H stretch was 1.4% under the one that measured lines imply.", "cell": {"atoms": "In54 Ga18 O108", "side_Å": 13.28, "film's_density_g/cm³": 6.51}, "site": "cell 6, site 107, an O that was chosen beside its cell's widest void", "cell's_gap_eV": {"r²SCAN": 1.39, "HSE06": 2.37, "DD-PBE0": 3.1, "HISS": 3.29, "HSE06, relaxed": 2.41}, "charges": [{"charge": "0", "starting_structures": "33, of which 4 went to another place or bonding", "hydrogen_is": "one H on metal and a hydroxyl", "hydrogen": [{"nearest_O_Å": 2.439, "its_metals": "In at 1.90 Å (5 O), In at 2.38 Å (5 O)", "other_H_Å": 1.483, "Bader_charge_e": -0.47}, {"nearest_O_Å": 0.984, "next_O_Å": 2.61, "between_those_O_Å": 2.69, "nearest_O's_metals": "Ga at 1.95 Å (6 O), In at 2.18 Å (6 O)", "other_H_Å": 1.483, "Bader_charge_e": 0.54}], "from_the_chosen_site_Å": 2.78, "film's_change": {"furthest_move": "O by 0.79 Å", "move_over_0.5_Å": "1 O", "bonds_broken": "2 In–O", "bonds_made": "2 In–O"}, "atoms_within_3.5_Å_xyz": "H 0.58 -0.42 -0.20; H -0.58 0.42 0.20; O -1.31 0.96 0.56; In 1.54 -0.71 1.41; In -0.72 -1.65 -1.77; O 0.55 0.86 2.51; O -1.63 0.24 -2.22; O -0.02 -2.78 -0.17; In -0.06 2.60 1.29; O -2.56 -1.37 -0.41; Ga -2.85 0.62 -0.59; In -1.80 -1.95 1.40; O -0.11 -1.78 2.67; O 3.21 0.07 0.36; O 1.67 2.78 0.12", "H's_wavenumbers_cm⁻¹": [3288, 1214, 1132, 868, 784, 636], "formation_energy_eV": {"r²SCAN": -0.25, "HSE06": -0.31, "DD-PBE0": -0.33, "HISS": -0.48, "HSE06, relaxed": -0.32}, "to_add_for_a_free_energy_eV": {"for its H, against 0.05 bar of H₂": {"100 °C": 0.72, "250 °C": 0.97, "400 °C": 1.21}}}], "notes": ["At charge 0, it settled outside the places or the bonding that were searched, and the values are for where it went."], "note_on_the_runs": "A run of rough relaxations has up to four, with the time of all and the steps of the longest.", "run_times": ["rough r²SCAN relaxations of a search, in our DFT code, 12 runs (180 to 182 atoms): 69 to 684 s each on 8 vCPUs (AMD EPYC).", "relaxations with a learned potential, and not DFT (182 atoms): 9 s on one shared H100.", "r²SCAN relaxation and single point, in our DFT code, 2 runs (180 to 182 atoms): 187 to 277 s each on 8 vCPUs (AMD EPYC).", "single points in HSE06, DD-PBE0, HISS, with the search for lower states, in our DFT code, 2 runs (180 to 182 atoms): 37 to 38 s each on one H200.", "HSE06 relaxation and single point, in our DFT code, 2 runs (180 to 182 atoms): 20 to 22 s each on one H200.", "r²SCAN force constants by finite differences, in our DFT code (182 atoms): 557 s on 8 vCPUs (AMD EPYC).", "the molecule H₂ in each method, in our DFT code (2 atoms): 44 s on one H200.", "single points in r²SCAN, HSE06, DD-PBE0, HISS, with the search for lower states, in our DFT code (180 atoms): 144 s on one H200.", "single points in HSE06, with the search for lower states, in our DFT code (180 atoms): 40 s on one H200."]}